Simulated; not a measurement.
{"formula": "NdAl3(BO3)4", "space_group": "R32", "property": "band gap", "method": {"name": "HSE06, without phonons or spin–orbit coupling", "program": "our DFT code"}, "notes": ["HSE06's band edges were sought on its k-mesh, at points where the ground state's bands lie at or near their edges, and where its own levels pointed to a narrower gap. So a place that symmetry doesn't fix is usually taken from those bands, and is only rough.", "Real 4f levels can lie within the gap, and absorb light below it.", "Coordinates of k are in the reciprocal axes of the conventional cell.", "The remaining notes are on the crystal's structure and ground state.", "Nd is calculated as trivalent, with its 4f electrons held in the core, so their moment and levels are left out. Its PAW file is pslibrary's, regenerated with an added f projector that was set by agreement with VASP."], "values": {"band_gap_eV": 7.13, "gap_type": "indirect", "valence_top_at": "Γ", "conduction_bottom_at": "near k = (0.04, 0, 0.53)", "least_direct_gap_eV": 7.22, "least_direct_gap_at": "near k = (0, 0.02, 0.51)"}, "structure": {"cell": {"a": 9.34, "c": 7.308}, "sites": [["Nd", "3a", 0, 0, 0], ["Al", "9d", 0.4437, 0, 0], ["B", "3b", 0, 0, 0.5], ["B", "9e", 0.5588, 0, 0.5], ["O", "9e", 0.1487, 0, 0.5], ["O", "9e", 0.4101, 0, 0.5], ["O", "18f", 0.0339, 0.8133, 0.1927]], "relaxed_in": "r²SCAN", "starting_structure": "a calculated one from the Materials Project"}, "ground_state": {"method": "r²SCAN", "program": "our DFT code", "energy_above_hull_meV_per_atom": 0, "band_gap_eV": 5.93, "magnetic_order_without_4f_moments": "none"}, "notes_on_the_results": {"on_the_method": {"known_error": "In our tests on 19 crystals other than halides to which it gave over 6 eV, HSE06 missed the measured gap, mostly an edge of absorption, by 0.65 eV on average, and was usually too narrow."}}, "run_times": {"this_property": ["Our DFT code, HSE06 single point with band energies (20 atoms, 28 k-points, bands at 4 k-points): 48 s on 16 vCPUs (AMD EPYC)."]}}